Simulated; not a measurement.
{"step": "acac* + NH3* → Hacac* + NH2*", "abbreviations": {"Hacac": "acetylacetone (enol), C5H8O2", "acac": "acetylacetonate, C5H7O2"}, "face": "Pt(111)", "about": "Part of a network of reactions for the thermal atomic layer deposition of Pt on itself. The slab was cut from the crystal at rev-vdW-DF2's lattice (a = 3.954 Å), and is 6.8 Å thick, with its lowest 50% of atoms held. In rev-vdW-DF2's tests of this slab with Cl, CO and an adatom, a finer k-mesh than the energies' moved an energy of adsorption by up to 0.02 eV (1.5%), a wider cell (where the site was the same) by 0.03 eV (1.7%), and more held layers by 0.04 eV (2.7%), where the percentages are of those energies' mean size.", "method": "Plane-wave PAW DFT in our DFT code. rev-vdW-DF2 made the structures and vibrations, from starts that learned potentials proposed, and r²SCAN+rVV10, optB88-vdW and RPBE are single points on those structures. optB88-vdW is close kin to rev-vdW-DF2, so their agreement shows little, and RPBE has no dispersion, so it binds large fragments too weakly. A star marks what is adsorbed. Each fragment is alone in its cell on a clean face, where a film that grows is crowded and rough. Energies are electronic, with no zero-point energy unless they say so. The slab is Pt76, with its lowest 38 atoms held, in a cell of 1.29 nm² by 25 Å, with a dipole correction. Its k-mesh is 2×2 shifted for structures and 3×3 shifted for energies, which are extrapolated from a Gaussian smearing of 0.2 eV. Each energy had a search for lower electronic states. rev-vdW-DF2's also tested for a magnet, and the other methods have spin only where it found one. Wavenumbers are with the slab held still, so by the reduced mass the stretch of a bond to one of its atoms is too low, by up to about half where that atom is much the lighter. Reactants and products are each at their lowest found, and apart, from runs that aren't among those timed here. Atoms count as bonded within 1.22 times the sum of their covalent radii plus 0.1 Å, and hollows of different stacking aren't told apart.", "search": "The learned potential PET-MAD began 18 scans and 40 guesses with the bonds half made, and refined the lowest, which it also tried at 24 other places. Another learned potential climbed from 32 copies of the lowest tops. DFT tried 4 of the lowest paths, and a lower one may exist. Moves between sites and conformers are taken to be faster than the step. One calculator jumped between all these structures, which is the likely cause of any warning on its trajectory's energy.", "known_errors": ["Against 15 barriers of small molecules on Ru, Rh, Ir and NiAl, derived from measurements (three are those of functionals that match molecular beams, one of them RPBE), the mean absolute error was 0.41 eV (46% of the mean size) in rev-vdW-DF2, 0.50 (55%) in r²SCAN+rVV10, 0.35 (39%) in optB88-vdW and 0.16 (18%) in RPBE. On average rev-vdW-DF2 put the 7 from the gas 0.56 eV (77%) too low, the 5 splittings on the surface 0.29 eV (31%) too low and the 3 recombinations 0.28 eV (22%) too high. In rev-vdW-DF2, 29 differences between them of over 0.2 eV (0.87 on average) were 58% off, and 86% had the right sign. So rev-vdW-DF2 missed our pass mark (0.2 eV and 25%, with differences under 50% off and 85% right in sign). RPBE met it. Trends between faces are barely tested. No measured case had a halogen, a precursor or a large ligand, or was on Mo or a silicide.", "A random 162 steps were searched again on PET-MAD alone, about three times as hard and from another seed. In rev-vdW-DF2 its top was over 0.1 eV lower (about 14% of a typical barrier) in 24, and that much higher in 11. Only 10 of the lower ones were converged saddles that lead to the products, and those were at most 0.5 eV lower.", "As a test of the program alone, VASP made r²SCAN+rVV10 single points on the same structures for 1099 steps of smaller fragments without spin. Its barriers differed from our DFT code's by a mean 0.004 eV (0.6% of their mean size), and by at most 0.03."], "outcome": "The top is a saddle that was converged on DFT's forces, with a negative curvature along its mode. DFT relaxations from its two sides gave the structures before and after it. Those could stop at 0.05 eV/Å, so either may be a shelf and no true minimum.", "top_above_the_reactants_eV": {"rev-vdW-DF2": 1.0, "r²SCAN+rVV10": 1.07, "optB88-vdW": 0.97, "RPBE": 1.15, "range": "0.18 eV, 17% of their mean size (0.10 eV without RPBE)"}, "reaction_energy_eV": {"rev-vdW-DF2": 0.27, "r²SCAN+rVV10": 0.26, "optB88-vdW": 0.31, "RPBE": 0.45, "range": "0.19 eV, 59% of their mean size (0.05 eV without RPBE)", "signs": "agree"}, "rates": {"about": "By transition-state theory, at kT/h over the highest in free energy of the top and the two sides, with no tunnelling, diffusion or count of equivalent paths. Where two fragments meet, a constant is per site, and is to be multiplied by both coverages. The adsorbate's atoms vibrate harmonically on a rigid slab, with imaginary modes and those under 50 cm⁻¹ raised to that, which understates the entropy of what is loosely bound.", "°C": [200, 300, 400], "forward": {"rev-vdW-DF2_zero_point_change_to_the_top_eV": -0.11, "rev-vdW-DF2_prefactor_over_the_top_at_300_°C_per_s": "1.3e+12", "log10_rate_constant_per_s": {"rev-vdW-DF2": [2.6, 4.3, 5.5], "r²SCAN+rVV10": [2.0, 3.7, 5.0], "optB88-vdW": [2.9, 4.5, 5.7], "RPBE": [1.0, 3.0, 4.3], "range": [1.9, 1.5, 1.4], "range_without_RPBE": [0.9, 0.8, 0.7]}}, "backward": {"rev-vdW-DF2_zero_point_change_to_the_top_eV": -0.11, "rev-vdW-DF2_prefactor_over_the_top_at_300_°C_per_s": "4.0e+13", "log10_rate_constant_per_s": {"rev-vdW-DF2": [6.8, 8.1, 9.0], "r²SCAN+rVV10": [6.0, 7.4, 8.4], "optB88-vdW": [7.6, 8.7, 9.5], "RPBE": [7.2, 8.3, 9.2], "range": [1.6, 1.3, 1.1], "range_without_RPBE": [1.6, 1.3, 1.1]}}}, "in_rev-vdW-DF2": {"apart": {"acac*": "O to 1 Pt (×2); C to 1 Pt (×2)", "NH3*": "N to 1 Pt", "Hacac*": "C to 1 Pt (×2); O to 1 Pt", "NH2*": "N to 2 Pt"}, "along_the_path": {"before": {"eV_against_the_top_on_the_structures_mesh": -1.07, "parting_N15–H18_Å": 1.04, "forming_O14–H18_Å": 1.91, "bonded": "O to 1 Pt (×2); C to 1 Pt (×2); N to 1 Pt"}, "top": {"eV_against_the_top_on_the_structures_mesh": 0.0, "parting_N15–H18_Å": 1.47, "forming_O14–H18_Å": 1.11, "bonded": "O to 1 Pt; C to 1 Pt (×2); N to 1 Pt"}, "after": {"eV_against_the_top_on_the_structures_mesh": 0.0, "parting_N15–H18_Å": 1.61, "forming_O14–H18_Å": 1.06, "bonded": "O to 1 Pt; C to 1 Pt (×2); N to 1 Pt"}}, "at_the_top": {"bonds_to_the_slab_Å": {"O6–Pt(s)": [2.26], "C7–Pt(s)": [2.2], "C9–Pt(s)": [2.18], "N15–Pt(s)": [2.06]}, "own_bonds_Å": {"C1–C5": 1.5, "C5–O6": 1.28, "C5–C7": 1.46, "C7–C9": 1.51, "C9–C10": 1.53, "C9–O14": 1.35}, "bader_charge_e": -0.22, "bader_charges_e": {"C1": 0.01, "C5": 0.78, "O6": -1.05, "C7": -0.07, "C9": 0.58, "C10": 0.01, "O14": -1.07, "N15": -0.96}, "work_function_eV": {"clean": 5.95, "with_it": 4.91}, "d_band_centre_of_the_bonded_atoms_when_clean_eV": -2.18, "largest_move_of_a_slab_atom_Å": 0.18, "wavenumbers_cm-1": "330i 53 75 92 96 148 149 156 183 222 234 267 310 371 416 435 447 473 507 557 609 765 840 883 896 915 951 967 985 990 1080 1146 1157 1238 1299 1337 1341 1364 1383 1414 1417 1421 1437 1509 1622 2921 2931 3004 3028 3036 3043 3091 3304 3390", "structure_Å": "C1 0.00 0.00 3.30; H2 1.05 -0.20 3.07; H3 -0.19 -0.25 4.36; H4 -0.22 1.07 3.16; C5 -0.89 -0.86 2.45; O6 -0.45 -2.00 2.09; C7 -2.26 -0.42 2.17; H8 -2.54 0.53 2.64; C9 -3.38 -1.43 2.23; C10 -3.09 -2.77 2.91; H11 -2.17 -3.26 2.56; H12 -3.01 -2.58 3.99; H13 -3.92 -3.46 2.75; O14 -4.55 -0.91 2.64; N15 -6.19 -2.84 2.17; H16 -7.17 -2.58 2.34; H17 -6.06 -3.74 2.65; H18 -5.30 -1.74 2.55; Pt(s) -1.11 -2.69 0.04; Pt(s) -1.56 0.16 0.17; Pt(s) -3.69 -1.59 0.09; Pt(s) -6.02 -3.18 0.15"}}, "run_times": ["a search for a fragment's poses with the learned potential PET-MAD (90 atoms): 834 s on 16 vCPUs (AMD EPYC).", "a search for a step's saddles with the learned potential PET-MAD (94 atoms): 2,123 s on 16 vCPUs (Intel Xeon).", "rev-vdW-DF2 search for a saddle and its ends in our DFT code, with the learned potential PET-MAD choosing the steps, 2 runs (94 atoms): 638 to 2,071 s each on 16 vCPUs (AMD EPYC).", "rev-vdW-DF2 relaxation of a slab in our DFT code (76 atoms): 85 s on 16 vCPUs (Intel Xeon).", "rev-vdW-DF2 single point on a slab in our DFT code, with a search for lower electronic states, 3 runs (76 to 94 atoms): 26 to 698 s each on 16 vCPUs (AMD EPYC).", "r²SCAN+rVV10 single point on a slab in our DFT code, with a search for lower electronic states, 2 runs (76 to 94 atoms): 201 to 366 s each on 16 vCPUs (AMD EPYC).", "optB88-vdW single point on a slab in our DFT code, with a search for lower electronic states, 2 runs (76 to 94 atoms): 94 to 106 s each on 16 vCPUs (AMD EPYC).", "RPBE single point on a slab in our DFT code, with a search for lower electronic states, 2 runs (76 to 94 atoms): 61 to 88 s each on 16 vCPUs (AMD EPYC, Intel Xeon).", "searches for saddles and their ends with a learned potential, and not DFT (94 atoms): 24 s on one shared H100.", "rev-vdW-DF2 force constants of an adsorbate by finite differences in our DFT code, 3 runs (94 atoms): 737 to 974 s each on 16 vCPUs (AMD EPYC)."]}